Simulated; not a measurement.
{"formula": "WRh2Pd", "space_group": "Pmmn", "property": "plasma frequency and Fermi velocity", "method": {"name": "r²SCAN", "program": "The DFT code and BoltzTraP2 26.3.1", "known_error": "In our tests on 28 metals, its plasma frequencies missed the measured ones by 13% in the median and were mostly too high, most of all in the magnets Fe and FeSn, at 1.7 and 2.6 times the measured."}, "notes": ["BoltzTraP2 interpolated the bands from 14620 irreducible k-points. The sums over the Fermi surface are at 300 K, without spin–orbit coupling. The plasma frequency is Drude's, unscreened. All electrons are taken to have one mean free path λ, which isn't calculated. Correlations that make electrons heavier are left out."], "structure": {"origin_choice": 2, "cell": {"a": 4.362, "b": 5.557, "c": 4.722}, "sites": [["W", "2a", 0.25, 0.25, 0.1786], ["Rh", "4e", 0.25, 0.0023, 0.6753], ["Pd", "2b", 0.25, 0.75, 0.1668]], "relaxed_in": "r²SCAN", "starting_structure": "a calculated one from the Alexandria database"}, "values": {"plasma_frequency_eV": 3.75, "rms_fermi_velocity_1e5_m_per_s": 3.35, "resistivity_times_mean_free_path_1e-16_ohm_m2": 13.1, "lowest_plasma_frequency_eV": 3.08, "highest_plasma_frequency_eV": 4.33, "resistivity_times_mean_free_path_along_best_axis_1e-16_ohm_m2": 10.1, "resistivity_times_mean_free_path_along_worst_axis_1e-16_ohm_m2": 19.5}, "ground_state": {"method": "r²SCAN", "program": "dft", "energy_above_hull_meV_per_atom": 41, "magnetic_order": "none"}, "notes_on_the_results": {"notes": ["The plasma frequency is 4.33 eV along a, 3.73 along b and 3.08 along c, with a root mean square of 3.75. On their own k-mesh, these sums have 0.69 states per eV and atom at the Fermi level.", "The resistivity times λ is 10.1 × 10⁻¹⁶ Ω m² along a, 12.8 along b and 19.5 along c, with a harmonic mean of 13.1."]}, "run_times": {"this_property": ["r²SCAN single point with band energies (8 atoms, 360 k-points, bands at 120 k-points): 18 s on 4 vCPUs (AMD EPYC).", "r²SCAN single point with band energies, 26 runs (8 atoms, 360 k-points): from 10 s (bands at 300 k-points) to 20 s (bands at 1,218 k-points) on 16 vCPUs (AMD EPYC), summing to 6.8 min.", "BoltzTraP2, band interpolation and Boltzmann transport, 4 runs (8 atoms, 6 bands): from 4 s (120 irreducible k-points) to 25 s (1,980 irreducible k-points) on 4 vCPUs (AMD EPYC), summing to 39 s.", "BoltzTraP2, band interpolation and Boltzmann transport, 2 runs (8 atoms, 6 bands): 2.0 min (5,400 irreducible k-points) and 11 min (14,620 irreducible k-points) on 32 vCPUs (AMD EPYC).", "Together these used 9.0 vCPU-hours."]}}